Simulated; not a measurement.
{"formula": "AlSbO3", "space_group": "P2_12_12_1", "property": "Mössbauer parameters", "of": {"nucleus": "121Sb"}, "method": {"name": "r²SCAN+rVV10", "program": "dft", "known_error": "In our tests its isomer shifts missed 16 measured ones by 0.5 mm/s on average, and its quadrupole couplings missed 83 measured ones of various elements, three of them Sb's, by 10% in the median."}, "notes": ["The parameters are for atoms at rest. Velocities are for the γ ray of 37.13 keV. The coupling is eQVzz, for the ground level's tabulated quadrupole moment Q of −543 mb (Stone, IAEA, INDC(NDS)-0833, 2021).", "The isomer shift is against InSb, from the density at the nucleus by a straight line that is fitted to the measured shifts of 16 sites. In our tests that line put InSb itself at +0.47 mm/s, and not at zero. How well it ranks similar crystals hasn't been tested.", "Spin–orbit coupling is left out, which can move the gradients at and beside Sb. In our tests it moved some heavy elements' by next to nothing, and Bi's in Bi₂Se₃ by over half.", "The remaining notes are on the crystal's structure and ground state.", "The gap in r²SCAN+rVV10 is typically 20 to 30% too narrow, by our tests."], "caution": "The crystal's structure or ground state is in some doubt; see the notes after the results.", "structure": {"cell": {"a": 5.025, "b": 5.39, "c": 11.163}, "sites": [["Al", "4a", 0.2439, 0.0819, 0.4885], ["Sb", "4a", 0.2455, 0.4346, 0.191], ["O", "4a", 0.0943, 0.651, 0.0495], ["O", "4a", 0.1058, 0.9607, 0.8482], ["O", "4a", 0.234, 0.1518, 0.0906]], "relaxed_in": "r²SCAN+rVV10", "starting_structure": "a calculated one from the Alexandria database"}, "values": {"sites": {"Sb": {"isomer_shift_mm_per_s": -3.16, "quadrupole_coupling_mm_per_s": 19.03, "Vzz_1e21_V_per_m2": -43.4, "asymmetry": 0.56, "Vzz_axis": "at 47° to its shortest bond (to O)"}}}, "ground_state": {"method": "r²SCAN+rVV10", "program": "dft", "energy_above_hull_meV_per_atom": 117, "magnetic_order": "none"}, "notes_on_the_results": {"notes": ["By Löwdin's projections, Sb's valence shell holds 1.63 s and 1.85 p electrons, of which the p orbital along the axis of Vzz holds 0.86 electrons, and the two across it 0.50 each on average. These counts move charge from anions to cations, so they compare only between sites with like neighbours, and to about 0.03 electron. In our tests such counts followed large changes of a gradient, but not always those of about 10%. In a few test crystals an s electron was worth about −19 mm/s of shift, and a p electron +1.", "The remaining notes are on the crystal's structure and ground state.", "Another structure of this formula, one from Alexandria in space group R-3, lies 116 meV per atom below the crystal."]}, "run_times": {"this_property": ["r²SCAN+rVV10 single point with electric field gradients (20 atoms, 144 k-points): 26 s on 16 vCPUs (Intel Xeon).", "r²SCAN+rVV10 single point (20 atoms, 144 k-points): 25 s on 16 vCPUs (Intel Xeon).", "Together these used 14 vCPU-minutes."]}}